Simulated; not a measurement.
{"formula": "Rb2ZnH4", "space_group": "Pnma", "property": "point defect", "of": {"defect": "In on Zn's site"}, "method": {"name": "r²SCAN supercell at one k-point, searched from several starting structures in PBEsol, corrected for its size, and set against HSE06's band edges", "program": "VASP 6.6.1, with our DFT code for the band edges and the permittivity, and pydefect 0.10.1 for the correction"}, "notes": ["Charges from +1 to −1 were calculated, in a supercell of 56 atoms whose images lie 10.1 Å apart. There, at one mean-value k-point, away from Γ, VASP relaxed twelve defect structures with PBEsol, and then, with r²SCAN, the best at each charge that the defect held. A relaxation stops, often at its first step in the second functional, once it is predicted to gain under 4 meV more in the first or 8 meV in the second, and that gain is counted. One that runs out of steps may have up to 50 meV left. The size correction (after Kumagai and Oba) uses a static permittivity of 6.5 to 7.2 by axis.", "The remaining notes are on the crystal's structure and ground state.", "The gap in r²SCAN is typically 20 to 30% too narrow, by our tests."], "caution": "Some of these results are doubtful; see the notes after them.", "structure": {"cell": {"a": 8.142, "b": 5.997, "c": 10.55}, "sites": [["Rb", "4c", 0.0172, 0.25, 0.185], ["Rb", "4c", 0.3407, 0.25, 0.9045], ["Zn", "4c", 0.2578, 0.25, 0.5825], ["H", "4c", 0.1949, 0.25, 0.4337], ["H", "4c", 0.459, 0.25, 0.5937], ["H", "8d", 0.1835, 0.0261, 0.652]], "relaxed_in": "r²SCAN", "starting_structure": "a calculated one from the Materials Project"}, "values": {"host_band_gap_eV": 5.19, "stable_charges": [1, 0, -1], "transition_levels": [{"charges": "+1/0", "above_valence_band_eV": 3.8, "below_conduction_band_eV": 1.39}, {"charges": "0/-1", "above_valence_band_eV": 3.88, "below_conduction_band_eV": 1.31}], "formation_energy_with_fermi_level_at_valence_band_top_eV": {"+1": -1.42, "0": 2.38, "-1": 6.26}, "formation_energy_with_fermi_level_in_mid_gap_eV": 1.17, "growth_for_these_energies": {"chemical_potentials_from_elements_at_0_K_eV": {"In": -0.46, "Zn": -0.09}, "in_equilibrium_with": ["elemental Rb", "solid Rb₈In₁₁ from the Materials Project", "solid RbZn₁₃ from the Materials Project"]}, "unpaired_electrons": {"+1": 0, "0": 1, "-1": 0}, "capture_of_a_carrier": {"charge_before": 0, "captures": "hole", "zero_phonon_line_eV": 3.8, "relaxation_energy_eV": 1.65, "mean_phonon_energy_meV": 93, "huang_rhys_factor": null, "classical_barrier_to_nonradiative_capture_eV": 0.7, "emission_peak_if_radiative_eV": 2.15, "emission_width_at_300_K_eV": 0.95}}, "ground_state": {"method": "r²SCAN", "program": "our DFT code", "energy_above_hull_meV_per_atom": 0, "magnetic_order": "none"}, "notes_on_the_results": {"notes": ["Aligned by the mean electrostatic potential, HSE06's valence-band top lies 0.47 eV below r²SCAN's, and its conduction-band bottom 0.14 eV above r²SCAN's, whose gap is 4.58 eV with the supercell's settings. Unless it is said below, a deep level stays put while those edges move, so its depth changes by that edge's shift.", "At a charge of +1, it has 4 H at 1.74 Å, where Zn had 4 H at 1.65 Å. At a charge of 0, with one unpaired electron and 37% of the atoms' spin on one In, it has 4 H at 1.82 to 1.97 Å, where Zn had 4 H at 1.65 Å, and one H atom has moved 0.9 Å off its site. At a charge of −1, it has 3 H at 1.90 to 2.02 Å, where Zn had 4 H at 1.65 Å (of which 1 H is now 2.38 Å away), and lies 0.5 Å off the site, and one H atom has moved 1.3 Å off its site.", "By these energies the crystal can't form from H₂ at 1000 K and 1 bar (−0.71 eV for H), so the growth that needs the least of that gas is taken, whether or not it is the best.", "At a charge of 0 the defect can capture a hole from the valence-band top, which frees 3.80 eV. The atoms then move, by 4.5 amu^½ Å in mass-weighted distance, and give 1.65 eV to phonons, so the emission peaks at 2.15 eV. Of that relaxation, 0.34 eV is the correction for the cell's size, mostly for the ions' polarisation beyond it. The motion and its forces are only those within the cell. By the forces that set off that motion, the phonons' mean energy is 93 meV, and so the Huang–Rhys factor is 18. That makes the band 0.92 eV wide at half its height in the cold, and 0.95 eV at 300 K. The two states' parabolas cross 0.70 eV up, which is the classical barrier to capture without light. Any error in HSE06's gap passes into these energies. Stiff modes rule the phonons' mean energy, and far softer ones the atoms' motion, so that Huang–Rhys factor can't be trusted. The hole is taken from its band's edge, though by this method it first traps itself in this crystal, by 0.81 eV, which would lower the zero-phonon line by as much. In our tests in GaN, this method's emission peaks were 0.15 to 0.9 eV too low.", "With the Fermi level less than 1.42 eV above the valence-band top its energy is below zero, so it would form until it had pushed the Fermi level back.", "The charge 0 is stable by only 0.04 eV, which is within this method's error, so it may not be stable at all. Only the nearest neighbours are listed, so longer bonds may be left out. HSE06 often makes so wide a gap too narrow, by a few tenths of an eV or, in the widest, by over 2 eV, so levels may lie further from one edge or both than is given, and one just inside the true gap may be missed. The edges' error also passes into the formation energies of charged states, and of those with a shallow or localised carrier."], "on_the_method": {"known_error": "Twenty donors' levels were 0.15 eV from measured ones on average, but the seven deeper than 0.1 eV were 0.4 off and the worst 1.4; formation energies were 0.5 eV off for Schottky and Frenkel pairs, nearly all in halides, and a like calculation of neutral oxygen vacancies was 0.8 eV off."}}, "run_times": {"this_property": ["Our DFT code, r²SCAN single point (28 atoms, 24 k-points): 13 s on 4 vCPUs (AMD EPYC).", "Our DFT code, HSE06 single point with band energies (28 atoms, 18 k-points, bands at 4 k-points): 2.6 min on 16 vCPUs (AMD EPYC).", "Our DFT code, r²SCAN single point with band energies (28 atoms, 54 k-points, bands at 4 k-points): 7 s on 16 vCPUs (AMD EPYC).", "Our DFT code, r²SCAN DFPT Γ-point phonons, permittivity and Born charges with their ground state (28 atoms, 24 k-points, further k-points of its own for the field's response): 58 s on 16 vCPUs (AMD EPYC).", "pydefect, finite-size charge corrections, 13 runs: 2 s each on 4 vCPUs, summing to 26 s.", "Its runs, timed or not, include those on the perfect crystal, and any on an element, but not those behind its hull of competing phases."]}}